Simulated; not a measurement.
{"formula": "Ba8PdPt3", "space_group": "R-3m", "property": "relaxed structure and formation energy", "method": {"name": "r²SCAN+rVV10", "program": "our DFT code", "known_error": "On layered crystals in our tests, it missed measured formation enthalpies by 0.08 eV per atom and volumes by 1.9% on average. Its competing phases and elements may have used any of our builds. Put on one zero, their energies agreed within 0.13 meV per atom in nine of ten, but about one magnetic run in fifty ended in another state."}, "notes": ["A learned potential took the relaxation's first steps, and DFT finished it. No distortion of lower symmetry was looked for, except any that an order of spins or orbitals brings, so the crystal may be unstable against one.", "The values with spin–orbit coupling rest on a further run, with no atom moved. All the others leave it out. In our tests on six compounds, our DFT code and VASP differed by 0.01 eV per atom on average in the coupling's effect on the formation energy.", "The hull is built from a list of measured and predicted phases of these elements, in the same method. Most of those were relaxed by a learned potential and then loosely by DFT, which in a few left the potential's cell as it was.", "In our tests the cohesive energies of 22 transition metals missed by 0.4 eV per atom on average, and a compound carries its elements' errors in proportion.", "The states at the Fermi level are averaged over about 0.1 eV.", "A label such as Ba1 counts that element's sites, in the structure's order.", "The formation energy is relative to bcc Ba, fcc Pd (ferromagnetic in r²SCAN+rVV10, unlike the real metal; the moments lower that metal by about 10 meV per Pd atom) and fcc Pt.", "Our list of phases has no other structure of this formula, so none was compared."], "values": {"formation_energy_eV_per_atom": -0.606, "energy_above_hull_meV_per_atom": 1, "cohesive_energy_eV_per_atom": 3.99, "band_gap_eV": 0.0, "states_at_fermi_level_per_eV_per_atom": 0.44, "unenhanced_sommerfeld_coefficient_mJ_per_K2_per_mol_of_atoms": 1.03, "density_g_per_cm3": 5.57, "volume_Å3_per_atom": 44.48, "magnetic_order": "none", "formation_energy_with_spin_orbit_eV_per_atom": -0.568, "band_gap_with_spin_orbit_eV": 0.0, "states_at_fermi_level_with_spin_orbit_per_eV_per_atom": 0.45, "dimensions_of_bonding": 2, "is_polar": false, "nearest_neighbours_Å": {"Ba–Pt": 3.11, "Ba–Pd": 3.15}, "neighbours": {"Ba1": "3 Pt at 3.12 Å", "Ba2": "2 Pt at 3.11 Å and 1 Pd at 3.15 Å", "Pd": "6 Ba at 3.15 Å [octahedron, angles 86 to 94°]", "Pt": "6 Ba (4 at 3.11 and 2 at 3.12 Å) [octahedron, angles 86 to 94°]"}, "lowest_mixture_of_other_formulas": [{"formula": "Ba2Pt", "space_group": "R-3m", "share_of_atoms": 0.625, "formation_energy_eV_per_atom": -0.668, "structure_is_from": "Alexandria"}, {"formula": "Ba3Pd2", "space_group": "R-3", "share_of_atoms": 0.208, "formation_energy_eV_per_atom": -0.483, "structure_is_by_analogy": true}, {"formula": "Ba3Pt", "space_group": "R-3", "share_of_atoms": 0.167, "formation_energy_eV_per_atom": -0.534, "structure_is_from": "our own calculations"}], "energy_above_that_mixture_meV_per_atom": 1}, "structure": {"cell": {"a": 9.119, "c": 22.232}, "sites": [["Ba", "6c", 0, 0, 0.2577], ["Ba", "18h", 0.1649, 0.8351, 0.5911], ["Pd", "3a", 0, 0, 0], ["Pt", "9e", 0.5, 0, 0]], "relaxed_in": "r²SCAN+rVV10", "before_relaxation": {"source": "a calculated one from the Alexandria database", "space_group": "R-3m", "cell": {"a": 9.295, "c": 22.232}, "sites": [["Ba", "6c", 0, 0, 0.2573], ["Ba", "18h", 0.1647, 0.8353, 0.5906], ["Pd", "3a", 0, 0, 0], ["Pt", "9e", 0.5, 0, 0]]}}, "notes_on_the_results": {"notes": ["The strongest bonds, judged by their lengths, form layers, and the shortest contact between those is Ba–Ba at 4.82 Å.", "The relaxed crystal is itself among the listed phases, one from Alexandria.", "No lower state came from starting with parallel spins. The first, coarse run had moments, which died in the relaxation."]}, "run_times": {"relaxation_and_ground_state": ["The learned potential PET-MAD, first guess at the structure, which DFT may not use (12 atoms): 12 s on 4 vCPUs (AMD EPYC).", "Our DFT code, r²SCAN+rVV10 single point, 2 runs (12 atoms): 14 s (4×4×4 k-mesh, light settings) and 39 s (3×3×3 k-mesh, spin-polarised) on 4 vCPUs (AMD EPYC).", "Our DFT code, r²SCAN+rVV10 single point, 2 runs (12 atoms, 4×4×4 k-mesh, spin-polarised, light settings): 12 s each on 16 vCPUs (AMD EPYC).", "Our DFT code, r²SCAN+rVV10 relaxation, 2 runs (12 atoms): 15 s (6×6×6 k-mesh, 2 steps) and 44 s (80 k-points, spin-polarised, 6 steps) on 16 vCPUs (AMD EPYC).", "Our DFT code, r²SCAN+rVV10 single point with band energies (12 atoms, 108 k-points, bands at 60 k-points): 18 s on 16 vCPUs (AMD EPYC).", "Our DFT code, r²SCAN+rVV10 single point with density of states (12 atoms, 50 k-points, 400-point k-mesh for the density of states): 13 s on 16 vCPUs (AMD EPYC).", "Our DFT code, r²SCAN+rVV10+SOC single point with density of states (12 atoms, 50 k-points, 400-point k-mesh for the density of states): 39 s on 16 vCPUs (AMD EPYC).", "Together these used 45 vCPU-minutes."]}}